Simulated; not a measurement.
{"material": "amorphous Ho₀.₇Ge₀.₃O₁.₆₅ on 4H-SiC", "family": "amorphous insulators on GaN and silicon carbide", "design": {"channel": "4H-SiC", "host": "Ho", "guest": "Ge", "share": 0.3, "nitrogen": 0}, "what": "one periodic stack of amorphous Ho₀.₇Ge₀.₃O₁.₆₅ and 4H-SiC(0001), with two interfaces", "formula": "Ho26C120Ge11H24O73Si120", "method": "Quenched from the melt with the learned potential PET-MAD, and partly relaxed in r²SCAN (our DFT code) with the channel's inner planes held. The barriers use this stack's line-up, HSE06 edges for the channel, and dielectric-dependent PBE0 edges for the vibrating glass. The channel is two mirrored halves, whose backs are capped with hydrogen and face each other across a gap.", "check_against_measurements": {"summary": "Barriers for holes were compared with 18 photoemission values from three groups, mostly of simple oxides on GaN. A change of insulator within one group's values was 0.63 eV off, against 1.03 eV for predicting no change, but among the metal oxides alone it was hardly better than predicting no change. Barriers for electrons failed the same check (1.6 eV off, no better than no change), and oxynitrides, the interface's own dipole and the other properties are unchecked.", "properties": {"barrier for holes": {"bar": "missed, with an error in a change of 0.63 eV, where 0.5 was allowed and predicting no change gives 1.03", "least_change_taken_as_resolved": "0.65 eV"}}, "failed": {"barrier for electrons": "an error in a change of 1.63 eV, against a bar of 0.50 and 1.60 for predicting no change"}}, "known_limit": "Against 12 measured cases on GaN and SiC, ten of this method's conduction edges were within about 0.8 eV, as often high as low. MgO's was about 3 eV too low, and that of an oxide of Al and Ti 1.5 eV too high. So a change in the barrier for electrons between insulators was no better than predicting none. Where our DFT code holds a lanthanide's 4f shell in the core, it uses pslibrary's PAW files with an added f projector. That projector was set by agreement with VASP, so a repeat in VASP isn't wholly independent.", "caveats": ["The learned potential treated Ho as Y. DFT has Ho with its 4f shell in the core, so the edges leave out any 4f levels.", "By our own rule, a cell is partly crystallised if its cations' strongest Bragg peak is over half a perfect crystal's. Glassy ones have 0.15 to 0.4 of it, and some lie between.", "The hybrid's gaps of these glasses can miss those of real films by about 2 eV either way. Silica's is 9.9 eV against a measured 8.9 (Afanas'ev and Stesmans, 2000), and MgO's barriers on GaN are 2.3 eV for holes and 0.1 for electrons, against a measured 1.2 and 2.8 (Supardan and colleagues, 2019)."], "quench_ps": 13.8, "partly_crystallised": false, "strongest_bragg_peak_of_the_cations": 0.336, "barriers_ev": {"electrons": null, "holes": null}, "r2scan_gap_at_one_k_point_ev": 0.066, "largest_force_left_ev_angstrom": 0.076, "structure_from_learned_potential": {"lattice_angstrom": [[9.228, 5.328, 0.0], [-9.228, 5.328, 0.0], [0.0, 0.0, 46.191]], "sites_fractional": [["Si", 0.0005, 0.4996, 0.5941], ["Si", 0.1669, 0.8352, 0.5939], ["Si", 0.9956, 0.0033, 0.5937], ["Si", 0.1681, 0.3369, 0.5936], ["Si", 0.3329, 0.6688, 0.5935], ["Si", 0.3292, 0.1634, 0.5934], ["Si", 0.4989, 0.5006, 0.5944], ["Si", 0.6669, 0.8333, 0.5941], ["Si", 0.5036, 0.0014, 0.594], ["Si", 0.6607, 0.3324, 0.5945], ["Si", 0.8345, 0.666, 0.5948], ["Si", 0.8348, 0.1705, 0.593], ["C", 0.1653, 0.6677, 0.5798], ["C", 0.3346, 0.9988, 0.5796], ["C", 0.1648, 0.1684, 0.5797], ["C", 0.3342, 0.5033, 0.5795], ["C", 0.4998, 0.8334, 0.5797], ["C", 0.4967, 0.3326, 0.5794], ["C", 0.6679, 0.6664, 0.5803], ["C", 0.8307, 0.0012, 0.5788], ["C", 0.6658, 0.1689, 0.5797], ["C", 0.8322, 0.4982, 0.5805], ["C", 0.9999, 0.8351, 0.5801], ["C", 0.0019, 0.3362, 0.5791], ["Si", 0.1662, 0.6667, 0.5392], ["Si", 0.3337, 0.9996, 0.5392], ["Si", 0.1662, 0.1672, 0.5392], ["Si", 0.3336, 0.5006, 0.5392], ["Si", 0.4999, 0.8332, 0.5392], ["Si", 0.4995, 0.3332, 0.5392], ["Si", 0.667, 0.6666, 0.5396], ["Si", 0.8328, 0.0, 0.539], ["Si", 0.6661, 0.167, 0.5392], ["Si", 0.833, 0.4995, 0.5396], ["Si", 0.9998, 0.8335, 0.5395], ["Si", 0.0005, 0.3339, 0.539], ["C", 0.1667, 0.5, 0.5253], ["C", 0.3333, 0.8333, 0.5253], ["C", 0.1667, 1.0, 0.5253], ["C", 0.3333, 0.3333, 0.5253], ["C", 0.5, 0.6667, 0.5253], ["C", 0.5, 0.1667, 0.5253], ["C", 0.6667, 0.5, 0.5253], ["C", 0.8333, 0.8333, 0.5253], ["C", 0.6667, 1.0, 0.5253], ["C", 0.8333, 0.3333, 0.5253], ["C", 0.0, 0.6667, 0.5253], ["C", 0.0, 0.1667, 0.5253], ["Si", 0.1667, 0.5, 0.4843], ["Si", 0.3333, 0.8333, 0.4843], ["Si", 0.1667, 1.0, 0.4843], ["Si", 0.3333, 0.3333, 0.4843], ["Si", 0.5, 0.6667, 0.4843], ["Si", 0.5, 0.1667, 0.4843], ["Si", 0.6667, 0.5, 0.4843], ["Si", 0.8333, 0.8333, 0.4843], ["Si", 0.6667, 1.0, 0.4843], ["Si", 0.8333, 0.3333, 0.4843], ["Si", 0.0, 0.6667, 0.4843], ["Si", 0.0, 0.1667, 0.4843], ["C", 0.1667, 0.6667, 0.4706], ["C", 0.3333, 0.0, 0.4706], ["C", 0.1667, 0.1667, 0.4706], ["C", 0.3333, 0.5, 0.4706], ["C", 0.5, 0.8333, 0.4706], ["C", 0.5, 0.3333, 0.4706], ["C", 0.6667, 0.6667, 0.4706], ["C", 0.8333, 0.0, 0.4706], ["C", 0.6667, 0.1667, 0.4706], ["C", 0.8333, 0.5, 0.4706], ["C", 0.0, 0.8333, 0.4706], ["C", 0.0, 0.3333, 0.4706], ["Si", 0.1667, 0.6667, 0.4297], ["Si", 0.3333, 0.0, 0.4297], ["Si", 0.1667, 0.1667, 0.4297], ["Si", 0.3333, 0.5, 0.4297], ["Si", 0.5, 0.8333, 0.4297], ["Si", 0.5, 0.3333, 0.4297], ["Si", 0.6667, 0.6667, 0.4297], ["Si", 0.8333, 0.0, 0.4297], ["Si", 0.6667, 0.1667, 0.4297], ["Si", 0.8333, 0.5, 0.4297], ["Si", 0.0, 0.8333, 0.4297], ["Si", 0.0, 0.3333, 0.4297], ["C", 1.0, 0.5, 0.4162], ["C", 0.1667, 0.8333, 0.4162], ["C", 0.0, 0.0, 0.4162], ["C", 0.1667, 0.3333, 0.4162], ["C", 0.3333, 0.6667, 0.4162], ["C", 0.3333, 0.1667, 0.4162], ["C", 0.5, 0.5, 0.4162], ["C", 0.6667, 0.8333, 0.4162], ["C", 0.5, 1.0, 0.4162], ["C", 0.6667, 0.3333, 0.4162], ["C", 0.8333, 0.6667, 0.4162], ["C", 0.8333, 0.1667, 0.4162], ["Si", 1.0, 0.5, 0.3752], ["Si", 0.1667, 0.8333, 0.3752], ["Si", 0.0, 0.0, 0.3752], ["Si", 0.1667, 0.3333, 0.3752], ["Si", 0.3333, 0.6667, 0.3752], ["Si", 0.3333, 0.1667, 0.3752], ["Si", 0.5, 0.5, 0.3752], ["Si", 0.6667, 0.8333, 0.3752], ["Si", 0.5, 1.0, 0.3752], ["Si", 0.6667, 0.3333, 0.3752], ["Si", 0.8333, 0.6667, 0.3752], ["Si", 0.8333, 0.1667, 0.3752], ["C", 0.1667, 0.6667, 0.3616], ["C", 0.3333, 0.0, 0.3616], ["C", 0.1667, 0.1667, 0.3616], ["C", 0.3333, 0.5, 0.3616], ["C", 0.5, 0.8333, 0.3616], ["C", 0.5, 0.3333, 0.3616], ["C", 0.6667, 0.6667, 0.3616], ["C", 0.8333, 0.0, 0.3616], ["C", 0.6667, 0.1667, 0.3616], ["C", 0.8333, 0.5, 0.3616], ["C", 0.0, 0.8333, 0.3616], ["C", 0.0, 0.3333, 0.3616], ["H", 0.1667, 0.6667, 0.3384], ["H", 0.3333, 0.0, 0.3384], ["H", 0.1667, 0.1667, 0.3384], ["H", 0.3333, 0.5, 0.3384], ["H", 0.5, 0.8333, 0.3384], ["H", 0.5, 0.3333, 0.3384], ["H", 0.6667, 0.6667, 0.3384], ["H", 0.8333, 0.0, 0.3384], ["H", 0.6667, 0.1667, 0.3384], ["H", 0.8333, 0.5, 0.3384], ["H", 0.0, 0.8333, 0.3384], ["H", 0.0, 0.3333, 0.3384], ["Si", 0.0026, 0.5071, 0.9986], ["Si", 0.1697, 0.8413, 0.9982], ["Si", 0.9973, 0.0029, 0.9987], ["Si", 0.1656, 0.3339, 0.0081], ["Si", 0.3348, 0.6741, 0.999], ["Si", 0.3346, 0.17, 0.0], ["Si", 0.502, 0.5022, 0.0009], ["Si", 0.6659, 0.8335, 0.9993], ["Si", 0.4987, 0.0025, 0.9994], ["Si", 0.6675, 0.339, 0.9998], ["Si", 0.8345, 0.671, 0.9984], ["Si", 0.8264, 0.1622, 0.9974], ["C", 0.1671, 0.671, 0.0127], ["C", 0.3341, 0.0034, 0.0138], ["C", 0.1653, 0.1672, 0.0143], ["C", 0.3328, 0.5036, 0.0134], ["C", 0.5, 0.8362, 0.0135], ["C", 0.5006, 0.3359, 0.0142], ["C", 0.6676, 0.6684, 0.014], ["C", 0.8324, 0.0024, 0.0133], ["C", 0.6666, 0.1699, 0.0129], ["C", 0.8365, 0.504, 0.013], ["C", 0.0012, 0.8379, 0.0124], ["C", 0.997, 0.3343, 0.0116], ["Si", 0.1666, 0.6683, 0.0539], ["Si", 0.3337, 0.0003, 0.0542], ["Si", 0.1662, 0.1655, 0.0554], ["Si", 0.3342, 0.5016, 0.0552], ["Si", 0.5, 0.8342, 0.0541], ["Si", 0.5008, 0.3335, 0.0546], ["Si", 0.6676, 0.6672, 0.0543], ["Si", 0.8327, 1.0, 0.0539], ["Si", 0.6662, 0.1666, 0.0539], ["Si", 0.8341, 0.5013, 0.0539], ["Si", 0.9999, 0.8339, 0.0536], ["Si", 0.998, 0.3331, 0.0546], ["C", 0.1667, 0.5, 0.068], ["C", 0.3333, 0.8333, 0.068], ["C", 0.1667, 1.0, 0.068], ["C", 0.3333, 0.3333, 0.068], ["C", 0.5, 0.6667, 0.068], ["C", 0.5, 0.1667, 0.068], ["C", 0.6667, 0.5, 0.068], ["C", 0.8333, 0.8333, 0.068], ["C", 0.6667, 1.0, 0.068], ["C", 0.8333, 0.3333, 0.068], ["C", 0.0, 0.6667, 0.068], ["C", 0.0, 0.1667, 0.068], ["Si", 0.1667, 0.5, 0.109], ["Si", 0.3333, 0.8333, 0.109], ["Si", 0.1667, 1.0, 0.109], ["Si", 0.3333, 0.3333, 0.109], ["Si", 0.5, 0.6667, 0.109], ["Si", 0.5, 0.1667, 0.109], ["Si", 0.6667, 0.5, 0.109], ["Si", 0.8333, 0.8333, 0.109], ["Si", 0.6667, 1.0, 0.109], ["Si", 0.8333, 0.3333, 0.109], ["Si", 0.0, 0.6667, 0.109], ["Si", 0.0, 0.1667, 0.109], ["C", 0.1667, 0.6667, 0.1227], ["C", 0.3333, 0.0, 0.1227], ["C", 0.1667, 0.1667, 0.1227], ["C", 0.3333, 0.5, 0.1227], ["C", 0.5, 0.8333, 0.1227], ["C", 0.5, 0.3333, 0.1227], ["C", 0.6667, 0.6667, 0.1227], ["C", 0.8333, 0.0, 0.1227], ["C", 0.6667, 0.1667, 0.1227], ["C", 0.8333, 0.5, 0.1227], ["C", 0.0, 0.8333, 0.1227], ["C", 0.0, 0.3333, 0.1227], ["Si", 0.1667, 0.6667, 0.1635], ["Si", 0.3333, 0.0, 0.1635], ["Si", 0.1667, 0.1667, 0.1635], ["Si", 0.3333, 0.5, 0.1635], ["Si", 0.5, 0.8333, 0.1635], ["Si", 0.5, 0.3333, 0.1635], ["Si", 0.6667, 0.6667, 0.1635], ["Si", 0.8333, 0.0, 0.1635], ["Si", 0.6667, 0.1667, 0.1635], ["Si", 0.8333, 0.5, 0.1635], ["Si", 0.0, 0.8333, 0.1635], ["Si", 0.0, 0.3333, 0.1635], ["C", 1.0, 0.5, 0.177], ["C", 0.1667, 0.8333, 0.177], ["C", 0.0, 0.0, 0.177], ["C", 0.1667, 0.3333, 0.177], ["C", 0.3333, 0.6667, 0.177], ["C", 0.3333, 0.1667, 0.177], ["C", 0.5, 0.5, 0.177], ["C", 0.6667, 0.8333, 0.177], ["C", 0.5, 1.0, 0.177], ["C", 0.6667, 0.3333, 0.177], ["C", 0.8333, 0.6667, 0.177], ["C", 0.8333, 0.1667, 0.177], ["Si", 1.0, 0.5, 0.218], ["Si", 0.1667, 0.8333, 0.218], ["Si", 0.0, 0.0, 0.218], ["Si", 0.1667, 0.3333, 0.218], ["Si", 0.3333, 0.6667, 0.218], ["Si", 0.3333, 0.1667, 0.218], ["Si", 0.5, 0.5, 0.218], ["Si", 0.6667, 0.8333, 0.218], ["Si", 0.5, 1.0, 0.218], ["Si", 0.6667, 0.3333, 0.218], ["Si", 0.8333, 0.6667, 0.218], ["Si", 0.8333, 0.1667, 0.218], ["C", 0.1667, 0.6667, 0.2317], ["C", 0.3333, 0.0, 0.2317], ["C", 0.1667, 0.1667, 0.2317], ["C", 0.3333, 0.5, 0.2317], ["C", 0.5, 0.8333, 0.2317], ["C", 0.5, 0.3333, 0.2317], ["C", 0.6667, 0.6667, 0.2317], ["C", 0.8333, 0.0, 0.2317], ["C", 0.6667, 0.1667, 0.2317], ["C", 0.8333, 0.5, 0.2317], ["C", 0.0, 0.8333, 0.2317], ["C", 0.0, 0.3333, 0.2317], ["H", 0.1667, 0.6667, 0.2549], ["H", 0.3333, 0.0, 0.2549], ["H", 0.1667, 0.1667, 0.2549], ["H", 0.3333, 0.5, 0.2549], ["H", 0.5, 0.8333, 0.2549], ["H", 0.5, 0.3333, 0.2549], ["H", 0.6667, 0.6667, 0.2549], ["H", 0.8333, 0.0, 0.2549], ["H", 0.6667, 0.1667, 0.2549], ["H", 0.8333, 0.5, 0.2549], ["H", 0.0, 0.8333, 0.2549], ["H", 0.0, 0.3333, 0.2549], ["O", 0.3187, 0.6702, 0.6291], ["Ho", 0.3629, 0.5265, 0.9323], ["O", 0.8378, 0.1803, 0.6273], ["Ho", 0.0044, 0.671, 0.7262], ["O", 0.927, 0.3893, 0.9072], ["Ho", 0.8194, 0.468, 0.6621], ["O", 0.1685, 0.4024, 0.874], ["O", 0.1054, 0.81, 0.7639], ["O", 0.2648, 0.1562, 0.8734], ["O", 0.8855, 0.1906, 0.8604], ["O", 0.1698, 0.8378, 0.6295], ["O", 0.7916, 0.6132, 0.7443], ["Ho", 0.7561, 0.0025, 0.7689], ["O", 0.7262, 0.8752, 0.8611], ["O", 0.3194, 0.1492, 0.6277], ["O", 0.3656, 0.3317, 0.9178], ["Ho", 0.9116, 0.9024, 0.8377], ["Ho", 0.3473, 0.8611, 0.6588], ["O", 0.3826, 0.0727, 0.9112], ["O", 0.9716, 0.4787, 0.7039], ["O", 0.3367, 0.6756, 0.9639], ["Ho", 0.5839, 0.1423, 0.7166], ["O", 0.6424, 0.8188, 0.7387], ["O", 0.651, 0.0154, 0.9079], ["O", 0.886, 0.676, 0.687], ["Ho", 0.263, 0.3163, 0.8412], ["O", 0.0627, 0.7109, 0.915], ["O", 0.7907, 0.6084, 0.8907], ["Ge", 0.0016, 0.2866, 0.8903], ["O", 0.9667, 0.9127, 0.9059], ["O", 0.3607, 0.8441, 0.8644], ["O", 0.6639, 0.4019, 0.8034], ["O", 0.6486, 0.3369, 0.6297], ["O", 0.1493, 0.0845, 0.6897], ["Ge", 0.9052, 0.2957, 0.7072], ["O", 0.8301, 0.6648, 0.9636], ["O", 0.3192, 0.1713, 0.9661], ["O", 0.4944, 0.5023, 0.9662], ["Ho", 0.4523, 0.3187, 0.6564], ["O", 0.3303, 0.747, 0.732], ["Ge", 0.9389, 0.3023, 0.8269], ["Ho", 0.6646, 0.5217, 0.9349], ["O", 0.8488, 0.6624, 0.6298], ["O", 0.6689, 0.8331, 0.9648], ["O", 0.0199, 0.1836, 0.9165], ["O", 0.009, 0.499, 0.6298], ["Ho", 0.2886, 0.9959, 0.8475], ["O", 0.5652, 0.6462, 0.9131], ["Ho", 0.6463, 0.1805, 0.9342], ["Ho", 0.1776, 0.0983, 0.9297], ["Ho", 0.2016, 0.6174, 0.8523], ["O", 0.4137, 0.1001, 0.6826], ["O", 0.3365, 0.0288, 0.801], ["Ho", 0.7167, 0.6217, 0.7878], ["O", 0.485, 0.6403, 0.6944], ["O", 0.555, 0.1598, 0.8464], ["O", 0.2242, 0.6089, 0.9127], ["Ge", 0.994, 0.0724, 0.7069], ["O", 0.1706, 0.844, 0.6931], ["O", 0.2756, 0.6866, 0.8052], ["O", 0.0009, 0.0185, 0.9638], ["O", 0.1751, 0.3538, 0.6286], ["Ge", 0.05, 0.5472, 0.9268], ["O", 0.0066, 0.5004, 0.9628], ["O", 0.4955, 0.0033, 0.964], ["O", 0.4919, 0.4936, 0.6289], ["O", 0.6228, 0.4198, 0.6894], ["Ho", 0.3292, 0.8593, 0.7713], ["O", 0.991, 0.0576, 0.7442], ["Ho", 0.5799, 0.1764, 0.7989], ["O", 0.4024, 0.6018, 0.8433], ["O", 0.8098, 0.2012, 0.7377], ["Ge", 0.4903, 0.7738, 0.7164], ["Ge", 0.9633, 0.7606, 0.8921], ["O", 0.9825, 0.002, 0.6281], ["Ho", 0.333, 0.8579, 0.9315], ["O", 0.0571, 0.8127, 0.8586], ["Ge", 0.4363, 0.2582, 0.8924], ["Ho", 0.1191, 0.0091, 0.7772], ["Ho", 0.7201, 0.4314, 0.8508], ["Ge", 0.1747, 0.4942, 0.6514], ["O", 0.8537, 0.9299, 0.6875], ["O", 0.5661, 0.8835, 0.807], ["O", 0.5562, 0.0426, 0.7594], ["Ho", 0.0011, 0.8572, 0.6568], ["O", 0.0221, 0.2392, 0.694], ["O", 0.8123, 0.1547, 0.9622], ["O", 0.513, 0.9959, 0.6293], ["O", 0.7577, 0.2305, 0.6822], ["O", 0.9451, 0.4601, 0.841], ["O", 0.6661, 0.8373, 0.6287], ["Ge", 0.4461, 0.6944, 0.8086], ["Ho", 0.8085, 0.9671, 0.9319], ["O", 0.8682, 0.885, 0.7919], ["O", 0.6665, 0.3492, 0.9646], ["Ho", 0.6857, 0.6416, 0.7068], ["O", 0.4998, 0.5927, 0.7888], ["O", 0.797, 0.1806, 0.8049], ["Ho", 0.6021, 0.6459, 0.8679], ["O", 0.4936, 0.3975, 0.8616], ["O", 0.6232, 0.3298, 0.902], ["O", 0.1844, 0.8509, 0.9633], ["O", 0.7624, 0.6553, 0.8349], ["Ge", 0.2614, 0.0251, 0.7053], ["O", 0.5387, 0.9309, 0.6927], ["Ho", 0.6074, 0.9901, 0.8615], ["O", 0.1119, 0.3551, 0.8156], ["O", 0.3199, 0.0765, 0.7403], ["O", 0.1311, 0.0842, 0.8228], ["Ho", 0.7328, 0.0129, 0.6573]]}, "structure_after_r2scan": {"lattice_angstrom": [[9.228, 5.328, 0.0], [-9.228, 5.328, 0.0], [0.0, 0.0, 46.191]], "sites_fractional": [["Si", 0.0014, 0.4998, 0.5942], ["Si", 0.1695, 0.8354, 0.5942], ["Si", 0.9952, 0.0015, 0.5952], ["Si", 0.1686, 0.3365, 0.5939], ["Si", 0.3337, 0.668, 0.5936], ["Si", 0.3307, 0.1642, 0.5943], ["Si", 0.4998, 0.5004, 0.5949], ["Si", 0.6666, 0.8337, 0.5947], ["Si", 0.5044, 0.0026, 0.5942], ["Si", 0.663, 0.3335, 0.5949], ["Si", 0.8357, 0.6659, 0.5955], ["Si", 0.8358, 0.1707, 0.5936], ["C", 0.1651, 0.6663, 0.5798], ["C", 0.3342, 0.9985, 0.5797], ["C", 0.1627, 0.1659, 0.5804], ["C", 0.3335, 0.5013, 0.5796], ["C", 0.4986, 0.8322, 0.5797], ["C", 0.4966, 0.3308, 0.5796], ["C", 0.6673, 0.6654, 0.5808], ["C", 0.8299, 0.9995, 0.5794], ["C", 0.666, 0.1683, 0.5798], ["C", 0.832, 0.4973, 0.5806], ["C", 1.0, 0.8339, 0.5807], ["C", 0.0008, 0.3345, 0.5792], ["Si", 0.1667, 0.667, 0.5391], ["Si", 0.3342, 0.0003, 0.5392], ["Si", 0.1663, 0.1669, 0.5395], ["Si", 0.3341, 0.5008, 0.5391], ["Si", 0.5003, 0.8335, 0.5391], ["Si", 0.5, 0.3335, 0.5392], ["Si", 0.6675, 0.6671, 0.5397], ["Si", 0.8334, 0.0004, 0.5391], ["Si", 0.6669, 0.1676, 0.5392], ["Si", 0.8335, 0.4999, 0.5396], ["Si", 0.0004, 0.834, 0.5397], ["Si", 0.0008, 0.3341, 0.5389], ["C", 0.1667, 0.5, 0.5253], ["C", 0.3333, 0.8333, 0.5253], ["C", 0.1667, 1.0, 0.5253], ["C", 0.3333, 0.3333, 0.5253], ["C", 0.5, 0.6667, 0.5253], ["C", 0.5, 0.1667, 0.5253], ["C", 0.6667, 0.5, 0.5253], ["C", 0.8333, 0.8333, 0.5253], ["C", 0.6667, 1.0, 0.5253], ["C", 0.8333, 0.3333, 0.5253], ["C", 0.0, 0.6667, 0.5253], ["C", 0.0, 0.1667, 0.5253], ["Si", 0.1667, 0.5, 0.4843], ["Si", 0.3333, 0.8333, 0.4843], ["Si", 0.1667, 1.0, 0.4843], ["Si", 0.3333, 0.3333, 0.4843], ["Si", 0.5, 0.6667, 0.4843], ["Si", 0.5, 0.1667, 0.4843], ["Si", 0.6667, 0.5, 0.4843], ["Si", 0.8333, 0.8333, 0.4843], ["Si", 0.6667, 1.0, 0.4843], ["Si", 0.8333, 0.3333, 0.4843], ["Si", 0.0, 0.6667, 0.4843], ["Si", 0.0, 0.1667, 0.4843], ["C", 0.1667, 0.6667, 0.4706], ["C", 0.3333, 0.0, 0.4706], ["C", 0.1667, 0.1667, 0.4706], ["C", 0.3333, 0.5, 0.4706], ["C", 0.5, 0.8333, 0.4706], ["C", 0.5, 0.3333, 0.4706], ["C", 0.6667, 0.6667, 0.4706], ["C", 0.8333, 0.0, 0.4706], ["C", 0.6667, 0.1667, 0.4706], ["C", 0.8333, 0.5, 0.4706], ["C", 0.0, 0.8333, 0.4706], ["C", 0.0, 0.3333, 0.4706], ["Si", 0.1667, 0.6667, 0.4297], ["Si", 0.3333, 0.0, 0.4297], ["Si", 0.1667, 0.1667, 0.4297], ["Si", 0.3333, 0.5, 0.4297], ["Si", 0.5, 0.8333, 0.4297], ["Si", 0.5, 0.3333, 0.4297], ["Si", 0.6667, 0.6667, 0.4297], ["Si", 0.8333, 0.0, 0.4297], ["Si", 0.6667, 0.1667, 0.4297], ["Si", 0.8333, 0.5, 0.4297], ["Si", 0.0, 0.8333, 0.4297], ["Si", 0.0, 0.3333, 0.4297], ["C", 1.0, 0.5, 0.4162], ["C", 0.1667, 0.8333, 0.4162], ["C", 0.0, 0.0, 0.4162], ["C", 0.1667, 0.3333, 0.4162], ["C", 0.3333, 0.6667, 0.4162], ["C", 0.3333, 0.1667, 0.4162], ["C", 0.5, 0.5, 0.4162], ["C", 0.6667, 0.8333, 0.4162], ["C", 0.5, 1.0, 0.4162], ["C", 0.6667, 0.3333, 0.4162], ["C", 0.8333, 0.6667, 0.4162], ["C", 0.8333, 0.1667, 0.4162], ["Si", 1.0, 0.5, 0.3752], ["Si", 0.1667, 0.8333, 0.3752], ["Si", 0.0, 0.0, 0.3752], ["Si", 0.1667, 0.3333, 0.3752], ["Si", 0.3333, 0.6667, 0.3752], ["Si", 0.3333, 0.1667, 0.3752], ["Si", 0.5, 0.5, 0.3752], ["Si", 0.6667, 0.8333, 0.3752], ["Si", 0.5, 1.0, 0.3752], ["Si", 0.6667, 0.3333, 0.3752], ["Si", 0.8333, 0.6667, 0.3752], ["Si", 0.8333, 0.1667, 0.3752], ["C", 0.1667, 0.6667, 0.3616], ["C", 0.3333, 0.0, 0.3616], ["C", 0.1667, 0.1667, 0.3616], ["C", 0.3333, 0.5, 0.3616], ["C", 0.5, 0.8333, 0.3616], ["C", 0.5, 0.3333, 0.3616], ["C", 0.6667, 0.6667, 0.3616], ["C", 0.8333, 0.0, 0.3616], ["C", 0.6667, 0.1667, 0.3616], ["C", 0.8333, 0.5, 0.3616], ["C", 0.0, 0.8333, 0.3616], ["C", 0.0, 0.3333, 0.3616], ["H", 0.1667, 0.6667, 0.3384], ["H", 0.3333, 0.0, 0.3384], ["H", 0.1667, 0.1667, 0.3384], ["H", 0.3333, 0.5, 0.3384], ["H", 0.5, 0.8333, 0.3384], ["H", 0.5, 0.3333, 0.3384], ["H", 0.6667, 0.6667, 0.3384], ["H", 0.8333, 0.0, 0.3384], ["H", 0.6667, 0.1667, 0.3384], ["H", 0.8333, 0.5, 0.3384], ["H", 0.0, 0.8333, 0.3384], ["H", 0.0, 0.3333, 0.3384], ["Si", 0.0032, 0.5028, 0.9983], ["Si", 0.1705, 0.8389, 0.998], ["Si", 0.9993, 0.0001, 0.9991], ["Si", 0.1666, 0.3313, 0.0078], ["Si", 0.336, 0.6698, 0.9989], ["Si", 0.3355, 0.168, 0.0004], ["Si", 0.5038, 0.4993, 0.0008], ["Si", 0.6673, 0.8312, 0.9992], ["Si", 0.4994, 0.9986, 0.9996], ["Si", 0.6677, 0.3338, 0.9995], ["Si", 0.8343, 0.6669, 0.9981], ["Si", 0.8284, 0.1593, 0.9975], ["C", 0.1678, 0.6681, 0.0123], ["C", 0.3347, 0.0007, 0.0139], ["C", 0.1659, 0.165, 0.0146], ["C", 0.3342, 0.5007, 0.0133], ["C", 0.5005, 0.8325, 0.0135], ["C", 0.502, 0.3332, 0.0142], ["C", 0.6682, 0.6659, 0.0139], ["C", 0.8334, 0.9993, 0.0134], ["C", 0.6671, 0.166, 0.0129], ["C", 0.8365, 0.5001, 0.0126], ["C", 0.0012, 0.8339, 0.0123], ["C", 0.9977, 0.3316, 0.0118], ["Si", 0.1668, 0.6679, 0.0536], ["Si", 0.334, 0.0001, 0.0542], ["Si", 0.1663, 0.1656, 0.0554], ["Si", 0.3342, 0.5009, 0.0551], ["Si", 0.5001, 0.8336, 0.054], ["Si", 0.5012, 0.3333, 0.0545], ["Si", 0.6679, 0.667, 0.0542], ["Si", 0.8329, 0.9996, 0.0539], ["Si", 0.6664, 0.1661, 0.0538], ["Si", 0.8343, 0.5008, 0.0537], ["Si", 0.9999, 0.8331, 0.0535], ["Si", 0.9984, 0.3326, 0.0546], ["C", 0.1667, 0.5, 0.068], ["C", 0.3333, 0.8333, 0.068], ["C", 0.1667, 1.0, 0.068], ["C", 0.3333, 0.3333, 0.068], ["C", 0.5, 0.6667, 0.068], ["C", 0.5, 0.1667, 0.068], ["C", 0.6667, 0.5, 0.068], ["C", 0.8333, 0.8333, 0.068], ["C", 0.6667, 1.0, 0.068], ["C", 0.8333, 0.3333, 0.068], ["C", 0.0, 0.6667, 0.068], ["C", 0.0, 0.1667, 0.068], ["Si", 0.1667, 0.5, 0.109], ["Si", 0.3333, 0.8333, 0.109], ["Si", 0.1667, 1.0, 0.109], ["Si", 0.3333, 0.3333, 0.109], ["Si", 0.5, 0.6667, 0.109], ["Si", 0.5, 0.1667, 0.109], ["Si", 0.6667, 0.5, 0.109], ["Si", 0.8333, 0.8333, 0.109], ["Si", 0.6667, 1.0, 0.109], ["Si", 0.8333, 0.3333, 0.109], ["Si", 0.0, 0.6667, 0.109], ["Si", 0.0, 0.1667, 0.109], ["C", 0.1667, 0.6667, 0.1227], ["C", 0.3333, 0.0, 0.1227], ["C", 0.1667, 0.1667, 0.1227], ["C", 0.3333, 0.5, 0.1227], ["C", 0.5, 0.8333, 0.1227], ["C", 0.5, 0.3333, 0.1227], ["C", 0.6667, 0.6667, 0.1227], ["C", 0.8333, 0.0, 0.1227], ["C", 0.6667, 0.1667, 0.1227], ["C", 0.8333, 0.5, 0.1227], ["C", 0.0, 0.8333, 0.1227], ["C", 0.0, 0.3333, 0.1227], ["Si", 0.1667, 0.6667, 0.1635], ["Si", 0.3333, 0.0, 0.1635], ["Si", 0.1667, 0.1667, 0.1635], ["Si", 0.3333, 0.5, 0.1635], ["Si", 0.5, 0.8333, 0.1635], ["Si", 0.5, 0.3333, 0.1635], ["Si", 0.6667, 0.6667, 0.1635], ["Si", 0.8333, 0.0, 0.1635], ["Si", 0.6667, 0.1667, 0.1635], ["Si", 0.8333, 0.5, 0.1635], ["Si", 0.0, 0.8333, 0.1635], ["Si", 0.0, 0.3333, 0.1635], ["C", 1.0, 0.5, 0.177], ["C", 0.1667, 0.8333, 0.177], ["C", 0.0, 0.0, 0.177], ["C", 0.1667, 0.3333, 0.177], ["C", 0.3333, 0.6667, 0.177], ["C", 0.3333, 0.1667, 0.177], ["C", 0.5, 0.5, 0.177], ["C", 0.6667, 0.8333, 0.177], ["C", 0.5, 1.0, 0.177], ["C", 0.6667, 0.3333, 0.177], ["C", 0.8333, 0.6667, 0.177], ["C", 0.8333, 0.1667, 0.177], ["Si", 1.0, 0.5, 0.218], ["Si", 0.1667, 0.8333, 0.218], ["Si", 0.0, 0.0, 0.218], ["Si", 0.1667, 0.3333, 0.218], ["Si", 0.3333, 0.6667, 0.218], ["Si", 0.3333, 0.1667, 0.218], ["Si", 0.5, 0.5, 0.218], ["Si", 0.6667, 0.8333, 0.218], ["Si", 0.5, 1.0, 0.218], ["Si", 0.6667, 0.3333, 0.218], ["Si", 0.8333, 0.6667, 0.218], ["Si", 0.8333, 0.1667, 0.218], ["C", 0.1667, 0.6667, 0.2317], ["C", 0.3333, 0.0, 0.2317], ["C", 0.1667, 0.1667, 0.2317], ["C", 0.3333, 0.5, 0.2317], ["C", 0.5, 0.8333, 0.2317], ["C", 0.5, 0.3333, 0.2317], ["C", 0.6667, 0.6667, 0.2317], ["C", 0.8333, 0.0, 0.2317], ["C", 0.6667, 0.1667, 0.2317], ["C", 0.8333, 0.5, 0.2317], ["C", 0.0, 0.8333, 0.2317], ["C", 0.0, 0.3333, 0.2317], ["H", 0.1667, 0.6667, 0.2549], ["H", 0.3333, 0.0, 0.2549], ["H", 0.1667, 0.1667, 0.2549], ["H", 0.3333, 0.5, 0.2549], ["H", 0.5, 0.8333, 0.2549], ["H", 0.5, 0.3333, 0.2549], ["H", 0.6667, 0.6667, 0.2549], ["H", 0.8333, 0.0, 0.2549], ["H", 0.6667, 0.1667, 0.2549], ["H", 0.8333, 0.5, 0.2549], ["H", 0.0, 0.8333, 0.2549], ["H", 0.0, 0.3333, 0.2549], ["O", 0.3202, 0.6667, 0.6293], ["Ho", 0.3695, 0.5116, 0.9319], ["O", 0.8381, 0.1766, 0.628], ["Ho", 0.0229, 0.6575, 0.7258], ["O", 0.9358, 0.3708, 0.9067], ["Ho", 0.8214, 0.4515, 0.6636], ["O", 0.1824, 0.3822, 0.8741], ["O", 0.1158, 0.7856, 0.7651], ["O", 0.2735, 0.1345, 0.8741], ["O", 0.8986, 0.1688, 0.861], ["O", 0.1772, 0.8365, 0.6297], ["O", 0.8131, 0.6075, 0.7439], ["Ho", 0.7601, 0.9723, 0.7702], ["O", 0.7351, 0.8514, 0.8605], ["O", 0.3223, 0.1525, 0.6286], ["O", 0.3789, 0.3191, 0.9178], ["Ho", 0.9201, 0.8776, 0.8372], ["Ho", 0.3582, 0.8577, 0.6584], ["O", 0.3927, 0.0574, 0.9127], ["O", 0.976, 0.4543, 0.7069], ["O", 0.3383, 0.6667, 0.9637], ["Ho", 0.5799, 0.0938, 0.7179], ["O", 0.6483, 0.8022, 0.738], ["O", 0.6651, 0.0044, 0.9078], ["O", 0.9055, 0.6606, 0.6869], ["Ho", 0.2724, 0.2908, 0.8416], ["O", 0.0703, 0.6956, 0.9158], ["O", 0.7978, 0.5918, 0.8915], ["Ge", 0.0139, 0.2697, 0.8904], ["O", 0.9721, 0.8955, 0.9084], ["O", 0.3681, 0.82, 0.8635], ["O", 0.68, 0.3785, 0.8042], ["O", 0.6513, 0.3362, 0.6301], ["O", 0.1535, 0.0715, 0.6904], ["Ge", 0.8983, 0.2704, 0.7084], ["O", 0.8266, 0.656, 0.9633], ["O", 0.3196, 0.1698, 0.9665], ["O", 0.4994, 0.497, 0.9661], ["Ho", 0.4631, 0.3215, 0.6573], ["O", 0.3386, 0.7325, 0.7314], ["Ge", 0.9489, 0.2783, 0.8272], ["Ho", 0.6654, 0.5051, 0.9349], ["O", 0.8501, 0.6593, 0.6303], ["O", 0.6709, 0.8295, 0.9647], ["O", 0.0341, 0.1723, 0.9176], ["O", 0.0094, 0.4966, 0.6299], ["Ho", 0.2972, 0.9744, 0.848], ["O", 0.5678, 0.6276, 0.9121], ["Ho", 0.6474, 0.1626, 0.9343], ["Ho", 0.1848, 0.0825, 0.9303], ["Ho", 0.216, 0.5914, 0.851], ["O", 0.4263, 0.0947, 0.6839], ["O", 0.3468, 0.0024, 0.8019], ["Ho", 0.7342, 0.5963, 0.7879], ["O", 0.4894, 0.6063, 0.6962], ["O", 0.5661, 0.1353, 0.847], ["O", 0.2294, 0.5898, 0.9126], ["Ge", 0.9931, 0.0451, 0.7079], ["O", 0.1833, 0.8359, 0.6927], ["O", 0.2905, 0.6584, 0.8045], ["O", 0.0062, 0.0136, 0.9642], ["O", 0.1721, 0.3517, 0.6289], ["Ge", 0.0549, 0.5293, 0.9262], ["O", 0.0083, 0.4918, 0.9624], ["O", 0.4954, 0.9929, 0.9642], ["O", 0.4908, 0.4891, 0.6292], ["O", 0.6364, 0.4261, 0.6879], ["Ho", 0.3363, 0.8322, 0.7727], ["O", 0.9977, 0.0345, 0.7449], ["Ho", 0.5897, 0.1517, 0.8], ["O", 0.4144, 0.5749, 0.8429], ["O", 0.8072, 0.1656, 0.7381], ["Ge", 0.4931, 0.7457, 0.7156], ["Ge", 0.9695, 0.7461, 0.8934], ["O", 0.9741, 0.9909, 0.6299], ["Ho", 0.3318, 0.8398, 0.9332], ["O", 0.0646, 0.8011, 0.8602], ["Ge", 0.4458, 0.2402, 0.8927], ["Ho", 0.1287, 0.9842, 0.7774], ["Ho", 0.7315, 0.4095, 0.8512], ["Ge", 0.1733, 0.4937, 0.6508], ["O", 0.857, 0.8971, 0.6884], ["O", 0.5816, 0.8558, 0.8072], ["O", 0.56, 0.0123, 0.7615], ["Ho", 0.0077, 0.8425, 0.657], ["O", 0.9916, 0.1932, 0.6913], ["O", 0.8156, 0.1478, 0.9624], ["O", 0.5109, 0.9978, 0.6291], ["O", 0.7504, 0.2146, 0.684], ["O", 0.9577, 0.4378, 0.8414], ["O", 0.6613, 0.8364, 0.6293], ["Ge", 0.4616, 0.6673, 0.8081], ["Ho", 0.8198, 0.9592, 0.9328], ["O", 0.8799, 0.8589, 0.7918], ["O", 0.6659, 0.3359, 0.9642], ["Ho", 0.708, 0.6396, 0.7071], ["O", 0.5201, 0.5691, 0.7885], ["O", 0.8053, 0.1555, 0.8055], ["Ho", 0.6136, 0.6232, 0.8675], ["O", 0.5041, 0.3741, 0.861], ["O", 0.6333, 0.3137, 0.9022], ["O", 0.1866, 0.8511, 0.963], ["O", 0.7762, 0.6317, 0.8352], ["Ge", 0.2704, 0.0163, 0.7054], ["O", 0.5462, 0.9048, 0.6912], ["Ho", 0.6141, 0.9647, 0.8625], ["O", 0.1223, 0.3307, 0.8163], ["O", 0.3225, 0.0535, 0.7411], ["O", 0.1434, 0.0604, 0.823], ["Ho", 0.7596, 0.01, 0.6583]]}, "definitions": "The barrier for holes is the channel's valence edge less the insulator's, and that for electrons is the insulator's conduction edge less the channel's. By our own rule, the glass's valence edge passes over one filled level for every 20 anions, which in oxides usually puts it 0.2 to 0.7 eV under the highest, and with nitrogen can put it further. Its conduction edge passes over up to as many empty levels that are spread over fewer than ten atoms.", "notes_on_the_results": {"why_null": "Most of this design's stacks have no gap, so charge can cross their interfaces and pin the line-up. The mean barriers are left null, as are those of each stack with no gap."}, "run_times": ["r²SCAN and HSE06 on the channel's crystal in our DFT code (8 atoms): 8 s on 16 vCPUs (Intel Xeon).", "melt, quench and vibrations of the glass with PET-MAD, 6 runs (106 atoms): 1,699 to 2,194 s each on 4 vCPUs (AMD EPYC).", "r²SCAN relaxation of the glass in our DFT code, 6 runs (106 atoms): 118 to 407 s each on 16 vCPUs (AMD EPYC, Intel Xeon).", "levels of the glass in our DFT code, once with HSE06 and twice with dielectric-dependent PBE0, 6 runs (106 atoms): 286 to 583 s each on 16 vCPUs (AMD EPYC, Intel Xeon).", "melt and quench of the insulator on the channel with PET-MAD, 10 runs (278 atoms): 779 to 1,866 s each on 16 vCPUs (AMD EPYC, Intel Xeon).", "r²SCAN relaxation of the stack in our DFT code, 10 runs (374 atoms): 224 to 546 s each on 16 vCPUs (AMD EPYC, Intel Xeon)."]}